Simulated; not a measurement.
{"formula": "Pb2V2O5(SeO3)2", "space_group": "P-1", "property": "the gap and the moments in a hybrid functional", "method": {"name": "a hybrid functional, starting from the crystal as relaxed in r²SCAN", "program": "dft", "settings": {"hybrid": "PBE0"}, "run_in": "PBE0", "as_run": ["The DFT code calculated the crystal as relaxed in r²SCAN, with no atom moved, in PBE0, which has 25% exact exchange at every range, with the rest of exchange and correlation from PBE."], "in_general": "Bands and any moments are made self-consistent in the hybrid from the ground state's magnetic order, with atoms held and without spin–orbit coupling. The less a crystal screens, the more exact exchange it needs. In our tests against 125 nonmagnetic solids' measured gaps, HSE06 was mostly nearer where PBE0 gave under 5 eV, which averaged 0.5 too wide. PBE0 was nearer above. Beyond 6.5 eV both fell short. The DFT code gives the levels and the moments, and our own scripts find the band edges among them.", "caveats": ["Spin–orbit coupling, which is left out, may narrow this gap. In our tests on 186 insulators with lead, pooled over methods from PBE and r²SCAN to hybrids and G₀W₀, it took 0.3 eV off the gap in the median, and up to 1.4."]}, "notes": ["The DFT code calculated the crystal as relaxed in r²SCAN, with no atom moved, in PBE0, which has 25% exact exchange at every range, with the rest of exchange and correlation from PBE."], "values": {"band_gap_by_PBE0_in_eV": 4.41}, "structure": {"cell": {"a": 6.864, "b": 7.191, "c": 9.865, "alpha": 96.62, "beta": 93.55, "gamma": 95.54}, "sites": [["Pb", "2i", 0.1308, 0.4494, 0.2516], ["Pb", "2i", 0.1761, 0.1435, 0.8937], ["V", "2i", 0.333, 0.9433, 0.2474], ["V", "2i", 0.3403, 0.8387, 0.5507], ["Se", "2i", 0.3347, 0.661, 0.9525], ["Se", "2i", 0.3407, 0.4032, 0.5993], ["O", "2i", 0.119, 0.75, 0.9224], ["O", "2i", 0.1204, 0.7327, 0.532], ["O", "2i", 0.1345, 0.7827, 0.2253], ["O", "2i", 0.23, 0.3945, 0.7458], ["O", "2i", 0.2575, 0.1216, 0.1764], ["O", "2i", 0.2659, 0.471, 0.0364], ["O", "2i", 0.3328, 0.0226, 0.4328], ["O", "2i", 0.3666, 0.9745, 0.7078], ["O", "2i", 0.4472, 0.7008, 0.3709], ["O", "2i", 0.4512, 0.819, 0.0893], ["O", "2i", 0.4609, 0.6306, 0.6261]], "relaxed_in": "r²SCAN", "starting_structure": "a measured one from the Crystallography Open Database"}, "notes_on_the_results": {"notes": ["Band gap (PBE0): 4.41 eV, indirect, from a point near k = (0.34, 0.11, −0.43) to a point near k = (−0.44, 0.37, 0.36). The least direct gap is 4.45 eV, at a point near k = (0.45, 0.34, −0.57). Spin–orbit coupling, which is left out, may narrow this gap. In our tests on 186 insulators with lead, pooled over methods from PBE and r²SCAN to hybrids and G₀W₀, it took 0.3 eV off the gap in the median, and up to 1.4. r²SCAN's own gap is 2.65 eV, and its least direct gap is 2.70 eV. Here k is in the reciprocal axes of the conventional cell."]}, "run_times": {"this_calculation": ["PBE0 single point with band energies (34 atoms, 24 k-points, bands at 7 k-points): 70 s on 32 vCPUs (Intel Xeon)."]}}